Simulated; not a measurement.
{"formula": "ZnGa2O4", "space_group": "Fd-3m", "property": "the optical frequencies, with the atoms that move in each", "method": {"name": "lattice dynamics at Γ, starting from the crystal as relaxed in LDA", "program": "our DFT code", "run_in": "LDA", "as_run": ["Our DFT code calculated the vibrations at Γ by perturbation theory in LDA, for the relaxed crystal."], "in_general": "The harmonic frequencies at the zone centre of the primitive cell are calculated in the ground state's own method and magnetic order, for a metal or an insulator. They leave out the longitudinal shift, anharmonicity and the rest of the zone, so they can't show that a crystal is stable. Against 15 or more crystals' measurements, r²SCAN's and HSE06's highest frequency was typically 2 or 3% off, more if soft. Our DFT code gives the force constants, or VASP the forces on displaced atoms, from which our own scripts take them. The scripts impose the crystal's symmetry and the acoustic sum rule, and find the modes."}, "notes": ["Our DFT code calculated the vibrations at Γ by perturbation theory in LDA, for the relaxed crystal."], "values": {"lowest_optical_vibration_at_Γ_in_cm⁻¹": 130, "highest_vibration_at_Γ_without_the_longitudinal_shift_in_cm⁻¹": 706}, "structure": {"origin_choice": 2, "cell": {"a": 8.247}, "sites": [["Zn", "8a", 0.125, 0.125, 0.125], ["Ga", "16d", 0.5, 0.5, 0.5], ["O", "32e", 0.2611, 0.2611, 0.2611]], "relaxed_in": "LDA", "starting_structure": "a calculated one from the Materials Project"}, "notes_on_the_results": {"notes": ["Optical vibrations at Γ in cm⁻¹, each with the element that has the largest share of its kinetic energy: 130 (×3, 93% Ga), 175 (×3, 53% Zn), 184 (×3, 94% Zn), 218 (×2, 99% Ga), 333 (×3, 72% Ga), 336 (×3, 100% O), 369 (×2, 100% O), 396 (×3, 69% O), 403 (99% Ga), 422 (×3, 93% O), 469 (×3, 95% O), 547 (×2, 99% O), 563 (×3, 90% O), 601 (×3, 99% O), 695 (99% O), 706 (100% O). In a polar crystal these are the transverse frequencies.", "Each element's frequency in cm⁻¹, if one of its atoms moved in every primitive cell, all in step, with the other atoms held, as a root mean square over sites and directions: Zn 214, Ga 265 and O 483. The root mean square of all the frequencies at Γ, with the three acoustic ones as zero, is 400 cm⁻¹."]}, "run_times": {"this_calculation": ["Our DFT code, LDA DFPT Γ-point phonons with their ground state (14 atoms, 5×5×5 k-mesh): 55 s on 4 vCPUs (Intel Xeon)."]}}